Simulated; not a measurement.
{"material": "amorphous Hf₈₉Si₁₁ oxide", "family": "amorphous high-κ oxides", "design": {"base": "Hf", "second": "Si", "second_percent": 11, "third": null, "third_percent": 0, "fourth": null, "fourth_percent": 0, "nitrogen": 0}, "nominal_atomic_percent": {"Hf": 29.67, "O": 66.67, "Si": 3.67}, "method": "One cell of this glass, which learned potentials quenched from the melt and DFT then relaxed. One cell's values scatter about the glass's. Springs kept the hot anions from pairing. So fast a quench leaves more disorder than a real glass has, and the composition may really crystallise or unmix. VASP then calculated the cells in r²SCAN+rVV10 at one k-point, without spin. A cell counts as relaxed if no force is over 0.15 eV/Å. A learned potential proposes how the ions follow a strain or a field, and directions in which it slides are pinned. That can leave one cell's modulus a fifth too high. The moduli are Voigt's averages, an upper bound. Neighbours are counted within 1.32 times the cation's usual distance to its three nearest anions, and their means are over the cations. The mean bond length averages each kind of bond's median. The formation energy is from the elements' crystals and molecules, whose runs had their own cutoff and k-meshes, with no correction. The electrons' responses are plain r²SCAN's. The spectrum is of independent electrons on a finer mesh, with the empty bands raised by HSE06's shift. Tauc's line is fitted where α is 30,000 to 200,000 per cm, and no gap is given where it ends well below the cells' lowest transitions. The index is at 633 nm, from ε∞ in a finite field, with that spectrum's dispersion.", "check_against_measurements": {"summary": "Against measurements on dense films and bulk glasses of oxides and oxynitrides, this method's mean error, and its root-mean-square error in a change, were: density 1% low and 5% (45 cases); Young's modulus 18% low and 21% (29 cases); index 1% high and 3% (34 cases); dielectric constant κ 3% low and 37% (76 cases); Tauc gap 13% low and 23% (31 cases, and 1 with no value). Over amorphous materials of all sorts, they were 1% high and 2% for 50 bond lengths, and 1% high and 13% for 53 coordination numbers. No formation energy or thermal conductivity was compared.", "properties": {"density": {"bar": "met", "least_change_taken_as_resolved": "12%"}, "Young's modulus": {"bar": "missed, with an error in a change of 21% (23% among films), against a bar of 11% and 64% for predicting no change", "least_change_taken_as_resolved": "26%"}, "refractive index": {"bar": "missed, with an error in a change of 4.1% among films, against a bar of 3.5% and 19% for predicting no change", "least_change_taken_as_resolved": "7%"}, "dielectric constant κ": {"bar": "missed, with an error in a change of 37% (45% among films), against a bar of 15% and 90% for predicting no change", "least_change_taken_as_resolved": "57%"}, "Tauc gap": {"bar": "missed, with an error in a change of 23%, against a bar of 9% and 39% for predicting no change", "least_change_taken_as_resolved": "26%"}, "mean bond length": {"bar": "missed, with an error in a change of 2.7% among films, against a bar of 2% and 22% for predicting no change", "least_change_taken_as_resolved": "4%"}, "mean coordination number": {"bar": "missed, with an error in a change of 13% (15% among films), against a bar of 10% and 69% for predicting no change", "least_change_taken_as_resolved": "17%"}}}, "atoms_in_the_cell": {"Hf": 30, "O": 66, "Si": 3}, "density_g_per_cm3": 8.935, "youngs_modulus_gpa": 145.725, "mean_coordination": 6.212, "mean_bond_length_angstrom": 2.078, "formation_energy_ev_per_atom": -3.664, "bulk_modulus_gpa": 119.941, "shear_modulus_gpa": 56.156, "failures": [], "structure_from_the_learned_potential": {"cubic_cell_side_angstrom": 10.664, "positions_angstrom": {"Hf": [[9.024, 2.648, 7.333], [5.288, 8.056, 9.181], [0.335, 2.19, 1.681], [3.534, 0.154, 7.584], [0.495, 9.531, 7.408], [9.915, 6.381, 7.331], [5.823, 8.55, 5.899], [9.496, 10.259, 0.172], [8.906, 8.798, 4.742], [1.482, 4.362, 5.783], [10.334, 7.08, 10.538], [4.035, 3.262, 9.209], [4.846, 7.979, 2.611], [10.587, 5.764, 3.271], [4.146, 5.406, 4.379], [2.622, 6.965, 7.606], [5.844, 2.573, 6.301], [3.392, 1.963, 3.443], [7.399, 5.209, 5.124], [8.044, 10.332, 7.814], [7.344, 2.242, 0.161], [0.965, 9.509, 3.015], [2.533, 8.24, 0.49], [0.63, 1.284, 5.241], [2.498, 4.647, 1.472], [4.702, 0.275, 0.324], [6.256, 0.504, 3.179], [7.279, 5.004, 9.056], [8.436, 2.732, 3.376], [5.745, 4.737, 1.702]], "O": [[0.403, 4.276, 1.798], [1.924, 5.167, 3.746], [7.142, 4.355, 0.33], [10.507, 3.122, 8.693], [1.872, 9.94, 8.94], [0.524, 8.828, 0.561], [5.798, 9.339, 3.775], [6.773, 8.78, 7.944], [4.257, 4.344, 0.326], [9.751, 0.69, 6.947], [4.091, 3.84, 2.951], [2.293, 2.681, 5.008], [8.048, 3.1, 9.087], [10.42, 0.081, 2.0], [6.575, 7.043, 1.754], [2.599, 10.366, 0.669], [8.083, 0.571, 9.762], [4.022, 6.147, 2.17], [0.987, 5.295, 7.754], [6.646, 2.825, 2.289], [1.45, 6.465, 0.795], [1.713, 0.467, 6.72], [0.019, 7.764, 3.578], [2.033, 8.48, 6.618], [6.616, 0.298, 1.17], [9.169, 6.06, 9.249], [7.573, 7.209, 5.292], [8.562, 8.397, 0.298], [8.281, 8.704, 2.853], [4.634, 10.061, 6.208], [8.817, 4.803, 3.689], [6.301, 6.547, 9.759], [10.594, 3.046, 6.081], [2.431, 3.405, 7.708], [3.32, 7.329, 9.505], [5.483, 4.48, 5.709], [5.196, 1.718, 4.582], [1.928, 0.495, 3.729], [10.434, 2.299, 3.59], [4.642, 7.321, 4.587], [9.012, 2.281, 1.323], [7.563, 9.797, 5.798], [0.622, 7.517, 8.633], [9.3, 6.488, 1.63], [1.997, 4.119, 10.063], [4.67, 8.73, 0.651], [7.237, 1.452, 7.298], [4.674, 10.069, 9.128], [8.071, 0.869, 3.79], [0.423, 1.051, 10.445], [7.783, 3.115, 5.42], [9.743, 9.629, 8.913], [4.37, 0.661, 2.297], [9.714, 8.236, 6.611], [10.595, 5.72, 5.435], [5.601, 4.094, 8.289], [2.327, 2.54, 1.738], [4.436, 1.888, 7.509], [6.14, 5.345, 3.573], [4.629, 7.494, 7.334], [3.042, 5.611, 6.126], [10.579, 10.028, 4.794], [3.0, 1.445, 9.612], [8.301, 5.036, 7.106], [2.749, 8.496, 2.512], [5.382, 2.037, 10.263]], "Si": [[1.22, 3.886, 8.674], [8.085, 7.622, 1.687], [1.853, 0.424, 10.086]]}}, "structure_relaxed_by_dft": {"cubic_cell_side_angstrom": 10.647, "positions_angstrom": {"Hf": [[9.01, 2.631, 7.319], [5.272, 8.029, 9.187], [0.344, 2.188, 1.67], [3.529, 0.133, 7.579], [0.489, 9.529, 7.388], [9.874, 6.389, 7.292], [5.81, 8.525, 5.898], [9.48, 10.254, 0.191], [8.873, 8.847, 4.725], [1.462, 4.373, 5.757], [10.312, 7.076, 10.5], [4.029, 3.25, 9.19], [4.836, 7.976, 2.617], [10.56, 5.771, 3.24], [4.142, 5.398, 4.374], [2.611, 6.956, 7.591], [5.835, 2.593, 6.328], [3.408, 1.967, 3.452], [7.396, 5.206, 5.097], [8.026, 10.302, 7.819], [7.332, 2.229, 0.159], [1.001, 9.496, 3.056], [2.517, 8.217, 0.492], [0.649, 1.298, 5.246], [2.5, 4.638, 1.476], [4.696, 0.267, 0.329], [6.247, 0.516, 3.182], [7.283, 4.99, 9.045], [8.435, 2.708, 3.376], [5.74, 4.742, 1.69]], "O": [[0.385, 4.257, 1.781], [1.907, 5.158, 3.72], [7.153, 4.333, 0.338], [10.499, 3.099, 8.672], [1.881, 9.91, 8.928], [0.523, 8.816, 0.497], [5.801, 9.324, 3.772], [6.765, 8.735, 7.953], [4.25, 4.33, 0.328], [9.731, 0.685, 6.936], [4.096, 3.841, 2.946], [2.293, 2.704, 4.995], [8.044, 3.092, 9.071], [10.447, 0.05, 2.015], [6.559, 7.036, 1.743], [2.597, 10.341, 0.678], [8.059, 0.56, 9.743], [4.014, 6.142, 2.159], [0.954, 5.284, 7.727], [6.647, 2.798, 2.294], [1.426, 6.456, 0.824], [1.711, 0.493, 6.737], [0.006, 7.768, 3.569], [2.044, 8.487, 6.601], [6.608, 0.285, 1.168], [9.123, 6.075, 9.214], [7.581, 7.207, 5.273], [8.547, 8.382, 0.277], [8.266, 8.711, 2.828], [4.619, 10.039, 6.185], [8.809, 4.78, 3.665], [6.246, 6.488, 9.767], [10.57, 3.056, 6.066], [2.442, 3.424, 7.69], [3.297, 7.303, 9.495], [5.483, 4.496, 5.694], [5.189, 1.725, 4.592], [1.955, 0.5, 3.756], [10.428, 2.282, 3.583], [4.643, 7.307, 4.584], [9.0, 2.203, 1.32], [7.522, 9.793, 5.81], [0.608, 7.503, 8.586], [9.28, 6.482, 1.621], [1.991, 4.127, 10.046], [4.66, 8.707, 0.64], [7.225, 1.446, 7.286], [4.686, 10.05, 9.113], [8.075, 0.838, 3.813], [0.424, 1.043, 10.435], [7.769, 3.109, 5.404], [9.735, 9.625, 8.91], [4.365, 0.656, 2.298], [9.67, 8.259, 6.599], [10.556, 5.734, 5.411], [5.608, 4.054, 8.244], [2.332, 2.538, 1.747], [4.421, 1.871, 7.503], [6.131, 5.353, 3.556], [4.61, 7.484, 7.333], [3.024, 5.616, 6.106], [10.589, 10.018, 4.825], [2.997, 1.444, 9.609], [8.274, 5.03, 7.083], [2.76, 8.486, 2.518], [5.375, 2.031, 10.244]], "Si": [[1.217, 3.886, 8.654], [8.066, 7.619, 1.67], [1.853, 0.415, 10.076]]}}, "run_times": ["melt and quench on the learned potential PET-MAD-S 1.6 (with VASP's single points, to correct its pressure), 6 runs (99 to 102 atoms): 3,299 to 9,871 s each on 4 vCPUs (AMD EPYC, Intel Xeon).", "r²SCAN+rVV10 relaxation in VASP, 6 runs (99 to 102 atoms): 497 to 619 s each on 16 vCPUs (AMD EPYC, Intel Xeon).", "r²SCAN response to a field in VASP, 4 runs (99 to 102 atoms): 863 to 2,133 s each on 16 vCPUs (AMD EPYC, Intel Xeon).", "r²SCAN+rVV10 force constants in VASP, 4 runs (99 to 102 atoms): 578 to 842 s each on 16 vCPUs (AMD EPYC, Intel Xeon).", "r²SCAN+rVV10 elastic constants in VASP, 6 runs (99 to 102 atoms): 802 to 1,333 s each on 16 vCPUs (AMD EPYC, Intel Xeon).", "HSE06 levels in VASP, 4 runs (99 to 102 atoms): 216 to 368 s each on 16 vCPUs (AMD EPYC, Intel Xeon).", "r²SCAN optical spectrum in VASP, 4 runs (99 to 102 atoms): 571 to 934 s each on 16 vCPUs (AMD EPYC, Intel Xeon)."]}